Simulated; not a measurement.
{"formula": "Zn3V2O8", "space_group": "Cmce", "property": "electronic permittivity and Born charges", "method": {"name": "HSE06 perturbation theory, with the ions held, on the structure from r²SCAN", "program": "dft", "known_error": "In our tests of HSE06 on 19 crystals without moments, the electronic permittivity was typically 2% from the measured one, and at worst 35% too low."}, "notes": ["The indices and the reflectance, at normal incidence, hold well below the gap and above the vibrations, and the polarisability is by Clausius and Mossotti's relation. A single permittivity is a mean over directions, and the single index and the reflectance follow from the mean electronic permittivity. The principal indices are listed lowest first, and the birefringence is their spread.", "Tensors have x along a and y in the plane of a and b, and a Born tensor is that of the atom at its site's listed position, with a row for each direction of the field. An element's sites are numbered in the structure's order.", "The structure's stability wasn't tested in HSE06.", "The remaining notes are on the crystal's structure and ground state.", "In our tests on thirteen oxides of pentavalent V, the gap in r²SCAN was from 13% narrower than the measured one to 30% wider, and more often wider."], "structure": {"cell": {"a": 6.052, "b": 11.54, "c": 8.243}, "sites": [["Zn", "4a", 0, 0, 0], ["Zn", "8e", 0.25, 0.1361, 0.25], ["V", "8f", 0, 0.1223, 0.6202], ["O", "8f", 0, 0.0005, 0.7547], ["O", "8f", 0, 0.2501, 0.2277], ["O", "16g", 0.2284, 0.1183, 0.5011]], "relaxed_in": "r²SCAN", "starting_structure": "a calculated one from the Materials Project"}, "values": {"electronic_permittivity": 4.23, "refractive_index": 2.06, "principal_refractive_indices": [2.039, 2.064, 2.065], "birefringence": 0.026, "reflectance_below_the_gap": 0.119, "electronic_polarisability_Å3_per_formula_unit": 17.8, "electronic_permittivity_tensor": [[4.16, 0, 0], [0, 4.26, 0], [0, 0, 4.26]], "born_charges_e": [{"site": "Zn1", "mean": 2.79, "tensor": [[3.53, 0, 0], [0, 2.07, -0.43], [0, -0.71, 2.78]]}, {"site": "Zn2", "mean": 2.73, "tensor": [[2.32, 0, -0.72], [0, 3.12, 0], [0.05, 0, 2.73]]}, {"site": "V", "mean": 4.02, "tensor": [[3.81, 0, 0], [0, 4.16, 0.13], [0, -0.11, 4.09]]}, {"site": "O1", "mean": -2.26, "tensor": [[-1.37, 0, 0], [0, -2.9, 1.22], [0, 1.51, -2.49]]}, {"site": "O2", "mean": -2.05, "tensor": [[-1.28, 0, 0], [0, -3.36, 1.15], [0, 1.31, -1.51]]}, {"site": "O3", "mean": -1.92, "tensor": [[-2.62, 0.22, 1.29], [0.29, -1.02, 0], [1.2, -0.14, -2.1]]}]}, "ground_state": {"method": "r²SCAN", "program": "dft", "energy_above_hull_meV_per_atom": 0, "magnetic_order": "none"}, "notes_on_the_results": {"notes": ["The field's k-mesh was a little too coarse. So the response is corrected by two thirds of the change that r²SCAN shows from that mesh to a converged one, since HSE06's electronic permittivity changed by about that share in our tests. Uncorrected, its mean is 4.20."]}, "run_times": {"this_property": ["HSE06 single point (26 atoms, 12 k-points): 37 s on 16 vCPUs (AMD EPYC).", "HSE06 DFPT permittivity and Born charges with their ground state (26 atoms, 12 k-points): 17 min on 16 vCPUs (Intel Xeon).", "r²SCAN DFPT permittivity and Born charges with their ground state, 2 runs (26 atoms): 87 s (12 k-points) and 4.3 min (45 k-points) on 16 vCPUs (Intel Xeon).", "Together these used 6.3 vCPU-hours."]}}